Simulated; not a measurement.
{"material": "YGa₆ on O-terminated diamond(001)", "family": "contacts to diamond", "design": {"semiconductor": "diamond", "face": "(001)", "contact": "YGa6", "termination": "O"}, "name": "YGa₆ on O-terminated diamond(001)", "semiconductor": "diamond", "semiconductor_face": "(001)", "contact": "YGa6", "contact_structure": "relaxed from COD 1523759", "contact_space_group": "P4/nbm", "spin": "none, so any magnetic order is left out", "terminating_element": "O", "segregated_element": null, "method": "Periodic cells of alternating semiconductor and contact, each with two interfaces and its own orientation of the contact, which takes the strain. The learned potential PET-MAD chose each cell's endings and arrangement. Our DFT code then relaxed all but the semiconductor's middle in r²SCAN (PAW, 480 eV). A barrier joins r²SCAN's Fermi level to the bulk's HSE06 band edges through the electrostatic potential in that middle, with spin–orbit coupling in the valence edge. It and the interface energy are means of the cell's two interfaces. The interface energy is against the bulk semiconductor and the strained contact, whose strain energy is the learned potential's, at the chemical potentials given, which are in the middle of any range that is left free, and against the pure element for any added atoms. That with no reservoir has each cell at the potentials that favour it least, of those that the two crystals allow. A relaxation has settled once its forces are under 0.12 eV/Å and the next step promises under 0.03 eV, or once they are under 0.35 eV/Å and two steps have gained under 0.03 eV.", "check_against_measurements": {"summary": "This method failed its comparison with measurements on such contacts. Against published hole barriers of 38 contacts on bare or terminated diamond, it was 0.62 eV off (root mean square), and 0.31 eV too high on average. The difference between two contacts or terminations was 0.66 eV off, which ties with the 0.67 eV of predicting none. Compounds and interface energies are unchecked. That comparison came before terminated faces were made to keep their order, and a rerun of most of those cases was no better. The calculated gap is 5.30 eV, against a measured 5.47 (as quoted by Baumann and Nemanich, Journal of Applied Physics 83, 2072, 1998). So these values are this method's, and aren't known to be a real contact's.", "properties": {}}, "notes": ["with one cell, the barrier is that of the arrangement found, and another search could give a different one", "the interface energy includes the added atoms' binding, against their own gas or crystal, so it can be negative", "every interface is clean and at 0 K; the search lets the outer 3 to 4 Å of each crystal mix, which for a reactive metal can take up most or all of the contact, as that may be only 11 Å thick", "the search is short and can miss the lowest arrangement, and the barriers have no image lowering or band bending", "the k-mesh is shifted to leave out the zone's centre, so states at a band's very edge aren't sampled; a negative barrier means that the Fermi level lies in the band, and its size is rough", "VASP supplied the band edges' small steps from the k-mesh to the true extrema, and the spin–orbit shift", "each face has one terminating atom for each of its outer atoms, and the search favoured arrangements that keep that layer on it under the contact"], "electron_barrier_eV": 4.08, "hole_barrier_eV": 1.22, "hse06_band_gap_eV": 5.3, "interface_energy_J_per_m2": -4.43, "interface_energy_with_no_reservoir_J_per_m2": -3.82, "values_are": "means over the cells", "cells_without_a_result": 0, "barrier_standard_error_eV": 0.52, "barrier_standard_error_is": "from the 0.52 eV by which such a contact's cells usually scatter", "chemical_potentials_against_the_elements_eV": {"C": 0.0, "Y": -1.23, "Ga": -0.2}, "cells": [{"contact_face": "(001)", "contact_strains_percent": [-5.1, -5.1], "area_angstrom2": 31.7, "formula": "C100Ga24O10Y6", "electron_barrier_eV": 4.08, "hole_barrier_eV": 1.22, "interface_energy_J_per_m2": -4.43, "k_mesh": [6, 6, 1], "largest_force_eV_per_angstrom": 0.261, "relaxation_settled": true, "thickest_mixed_layer_angstrom": 0.0, "contact_atoms": 30, "contact_atoms_over_3.6_angstrom_from_the_semiconductors": 26, "structure_from_the_learned_potential": {"lattice_angstrom": [[2.518, 5.035, 0.0], [-5.035, 2.518, 0.0], [1.471, 1.935, 39.14]], "species": ["Ga", "Ga", "Ga", "Ga", "Ga", "Ga", "Y", "Y", "O", "O", "O", "O", "O", "C", "C", "C", "C", "C", "C", "C", "C", "C", "C", "C", "C", "C", "C", "C", "C", "C", "C", "C", "C", "C", "C", "C", "C", "C", "C", "C", "C", "C", "C", "C", "C", "C", "C", "C", "C", "C", "C", "C", "C", "C", "C", "C", "C", "C", "C", "C", "C", "C", "C", "C", "C", "C", "C", "C", "C", "C", "C", "C", "C", "C", "C", "C", "C", "C", "C", "C", "C", "C", "C", "C", "C", "C", "C", "C", "C", "C", "C", "C", "C", "C", "C", "C", "C", "C", "C", "C", "C", "C", "C", "C", "C", "C", "C", "C", "C", "C", "C", "C", "C", "O", "O", "O", "O", "O", "Y", "Y", "Ga", "Ga", "Ga", "Ga", "Ga", "Ga", "Ga", "Ga", "Ga", "Ga", "Ga", "Ga", "Y", "Y", "Ga", "Ga", "Ga", "Ga", "Ga", "Ga"], "cartesian_positions_angstrom": [[0.065, 2.867, -13.954], [1.202, 5.411, -13.874], [-2.49, 3.931, -14.028], [-1.434, 6.554, -13.942], [-4.359, 3.555, -12.364], [-0.718, 4.677, -12.32], [-2.031, 2.09, -10.711], [-2.86, 6.327, -10.47], [1.205, 5.348, -9.368], [-3.746, 2.533, -9.339], [1.228, 2.561, -9.205], [-1.286, 5.289, -9.149], [-1.197, 2.817, -9.047], [-3.76, 2.932, -8.011], [1.24, 5.561, -8.008], [-3.778, 4.595, -7.967], [-1.272, 5.073, -7.956], [-1.25, 2.177, -7.87], [-0.005, 0.08, -7.178], [-0.003, 5.093, -7.163], [-2.522, 4.956, -7.136], [-2.523, 2.528, -7.096], [0.018, 2.426, -7.074], [-2.534, 6.295, -6.304], [0.03, 3.765, -6.285], [-0.055, 6.316, -6.208], [-2.48, 3.756, -6.192], [0.007, 1.239, -6.164], [1.265, 3.783, -5.378], [-1.282, 6.295, -5.347], [-1.236, 3.773, -5.346], [-1.27, 1.255, -5.319], [-3.766, 3.765, -5.31], [-1.262, 5.031, -4.456], [1.252, 5.03, -4.456], [-3.772, 5.037, -4.459], [-1.253, 2.517, -4.446], [-3.778, 2.513, -4.443], [0.0, 5.036, -3.561], [-2.518, 2.518, -3.561], [-2.518, 5.036, -3.561], [0.0, 0.0, -3.561], [0.0, 2.518, -3.561], [0.0, 6.294, -2.67], [-2.518, 3.777, -2.67], [-2.518, 6.294, -2.67], [0.0, 1.259, -2.67], [0.0, 3.777, -2.67], [1.259, 3.777, -1.78], [-1.259, 1.259, -1.78], [-1.259, 3.777, -1.78], [-1.259, 6.294, -1.78], [-3.777, 3.777, -1.78], [1.259, 5.036, -0.89], [-1.259, 2.518, -0.89], [-1.259, 5.036, -0.89], [-3.777, 2.518, -0.89], [1.259, 2.518, -0.89], [-2.518, 5.036, 0.0], [0.0, 0.0, 0.0], [0.0, 2.518, 0.0], [0.0, 5.036, 0.0], [-2.518, 2.518, 0.0], [-2.518, 6.294, 0.89], [0.0, 1.259, 0.89], [0.0, 3.777, 0.89], [-2.518, 1.259, 0.89], [-2.518, 3.777, 0.89], [-1.259, 3.777, 1.78], [-1.259, 6.294, 1.78], [-3.777, 3.777, 1.78], [1.259, 3.777, 1.78], [-1.259, 1.259, 1.78], [-1.259, 5.036, 2.67], [-3.777, 2.518, 2.67], [1.259, 2.518, 2.67], [1.259, 5.036, 2.67], [-1.259, 2.518, 2.67], [0.0, 2.518, 3.561], [0.0, 5.036, 3.561], [-2.518, 2.518, 3.561], [-2.518, 5.036, 3.561], [0.0, 0.0, 3.561], [-0.004, 3.78, 4.447], [-2.511, 6.294, 4.447], [-2.52, 3.775, 4.451], [0.013, 1.258, 4.451], [-2.508, 1.259, 4.451], [-1.266, 3.783, 5.337], [1.263, 3.785, 5.324], [-3.777, 3.778, 5.35], [-1.246, 6.295, 5.337], [-1.245, 1.263, 5.341], [1.248, 2.536, 6.199], [-1.246, 5.045, 6.214], [-1.277, 2.522, 6.23], [1.28, 5.035, 6.235], [-3.784, 2.507, 6.26], [-2.527, 5.036, 7.054], [-0.037, 2.532, 7.083], [0.057, 5.023, 7.101], [-2.546, 2.524, 7.161], [-2.502, 7.534, 7.188], [-2.532, 3.852, 7.974], [0.006, 3.768, 7.981], [0.003, 1.326, 8.022], [-0.001, 6.245, 8.059], [-2.513, 6.2, 8.07], [-1.262, 4.107, 8.768], [-1.246, 1.213, 8.847], [-3.776, 4.201, 8.858], [-1.24, 5.761, 8.9], [1.239, 3.348, 8.908], [-1.314, 3.462, 9.941], [-1.225, 0.986, 10.038], [-3.748, 3.703, 10.09], [1.232, 3.753, 10.237], [-1.202, 5.964, 10.261], [-4.696, 2.473, 11.368], [-0.498, 4.212, 11.602], [-1.846, 1.65, 13.198], [-3.069, 5.147, 13.233], [-1.237, 6.117, 14.803], [1.252, 4.648, 14.725], [0.132, 1.993, 14.811], [-2.221, 3.481, 14.959], [0.508, 4.342, 17.083], [-1.308, 6.362, 17.315], [-2.09, 3.516, 17.455], [0.29, 1.497, 17.237], [-1.67, 1.408, 18.785], [-3.137, 5.448, 18.782], [-0.573, 4.113, 20.03], [-4.169, 2.794, 20.01], [-1.596, 1.554, 21.232], [-3.126, 5.427, 21.242], [2.135, 5.048, 22.807], [-0.962, 5.664, 22.629], [-0.048, 3.033, 22.896], [-2.738, 3.38, 22.687]]}, "structure_relaxed_in_r2scan": {"lattice_angstrom": [[2.518, 5.035, 0.0], [-5.035, 2.518, 0.0], [1.74, 1.735, 39.192]], "species": ["Ga", "Ga", "Ga", "Ga", "Ga", "Ga", "Y", "Y", "O", "O", "O", "O", "O", "C", "C", "C", "C", "C", "C", "C", "C", "C", "C", "C", "C", "C", "C", "C", "C", "C", "C", "C", "C", "C", "C", "C", "C", "C", "C", "C", "C", "C", "C", "C", "C", "C", "C", "C", "C", "C", "C", "C", "C", "C", "C", "C", "C", "C", "C", "C", "C", "C", "C", "C", "C", "C", "C", "C", "C", "C", "C", "C", "C", "C", "C", "C", "C", "C", "C", "C", "C", "C", "C", "C", "C", "C", "C", "C", "C", "C", "C", "C", "C", "C", "C", "C", "C", "C", "C", "C", "C", "C", "C", "C", "C", "C", "C", "C", "C", "C", "C", "C", "C", "O", "O", "O", "O", "O", "Y", "Y", "Ga", "Ga", "Ga", "Ga", "Ga", "Ga", "Ga", "Ga", "Ga", "Ga", "Ga", "Ga", "Y", "Y", "Ga", "Ga", "Ga", "Ga", "Ga", "Ga"], "cartesian_positions_angstrom": [[-0.162, 2.837, -14.088], [1.111, 5.34, -14.035], [-2.574, 4.092, -14.196], [-1.36, 6.559, -14.149], [-4.446, 3.517, -12.49], [-0.832, 4.696, -12.385], [-2.06, 2.058, -10.71], [-2.84, 6.322, -10.437], [1.193, 5.346, -9.383], [-3.762, 2.547, -9.348], [1.228, 2.549, -9.221], [-1.284, 5.3, -9.144], [-1.203, 2.801, -9.089], [-3.762, 2.932, -8.014], [1.241, 5.565, -8.017], [-3.775, 4.606, -7.971], [-1.268, 5.078, -7.948], [-1.246, 2.189, -7.893], [-0.008, 0.092, -7.184], [0.005, 5.093, -7.17], [-2.524, 4.977, -7.134], [-2.52, 2.529, -7.106], [0.018, 2.44, -7.09], [-2.54, 6.316, -6.3], [0.027, 3.77, -6.286], [-0.054, 6.313, -6.206], [-2.478, 3.765, -6.2], [0.005, 1.252, -6.16], [1.259, 3.784, -5.377], [-1.286, 6.3, -5.35], [-1.237, 3.78, -5.347], [-1.272, 1.26, -5.316], [-3.763, 3.768, -5.313], [-1.26, 5.038, -4.456], [1.253, 5.033, -4.454], [-3.77, 5.039, -4.456], [-1.253, 2.523, -4.446], [-3.78, 2.516, -4.442], [0.0, 5.036, -3.561], [-2.518, 2.518, -3.561], [-2.518, 5.036, -3.561], [0.0, 0.0, -3.561], [0.0, 2.518, -3.561], [0.0, 6.294, -2.67], [-2.518, 3.777, -2.67], [-2.518, 6.294, -2.67], [0.0, 1.259, -2.67], [0.0, 3.777, -2.67], [1.259, 3.777, -1.78], [-1.259, 1.259, -1.78], [-1.259, 3.777, -1.78], [-1.259, 6.294, -1.78], [-3.777, 3.777, -1.78], [1.259, 5.036, -0.89], [-1.259, 2.518, -0.89], [-1.259, 5.036, -0.89], [-3.777, 2.518, -0.89], [1.259, 2.518, -0.89], [-2.518, 5.036, 0.0], [0.0, 0.0, 0.0], [0.0, 2.518, 0.0], [0.0, 5.036, 0.0], [-2.518, 2.518, 0.0], [-2.518, 6.294, 0.89], [0.0, 1.259, 0.89], [0.0, 3.777, 0.89], [-2.518, 1.259, 0.89], [-2.518, 3.777, 0.89], [-1.259, 3.777, 1.78], [-1.259, 6.294, 1.78], [-3.777, 3.777, 1.78], [1.259, 3.777, 1.78], [-1.259, 1.259, 1.78], [-1.259, 5.036, 2.67], [-3.777, 2.518, 2.67], [1.259, 2.518, 2.67], [1.259, 5.036, 2.67], [-1.259, 2.518, 2.67], [0.0, 2.518, 3.561], [0.0, 5.036, 3.561], [-2.518, 2.518, 3.561], [-2.518, 5.036, 3.561], [0.0, 0.0, 3.561], [0.004, 3.779, 4.444], [-2.505, 6.298, 4.447], [-2.517, 3.775, 4.449], [0.001, 1.258, 4.454], [-2.514, 1.257, 4.449], [-1.26, 3.774, 5.331], [1.27, 3.777, 5.326], [-3.78, 3.772, 5.342], [-1.244, 6.295, 5.347], [-1.257, 1.26, 5.346], [1.248, 2.525, 6.199], [-1.241, 5.033, 6.209], [-1.278, 2.521, 6.236], [1.292, 5.029, 6.238], [-3.774, 2.513, 6.265], [-2.519, 5.044, 7.05], [-0.038, 2.531, 7.09], [0.062, 5.016, 7.096], [-2.541, 2.522, 7.176], [-2.489, 7.532, 7.192], [-2.528, 3.855, 7.981], [0.017, 3.768, 7.995], [0.017, 1.32, 8.026], [0.004, 6.234, 8.059], [-2.506, 6.204, 8.075], [-1.258, 4.107, 8.778], [-1.24, 1.216, 8.838], [-3.771, 4.206, 8.862], [-1.234, 5.768, 8.898], [1.256, 3.36, 8.904], [-1.301, 3.489, 9.971], [-1.218, 0.999, 10.035], [-3.745, 3.745, 10.11], [1.259, 3.742, 10.239], [-1.191, 5.99, 10.262], [-4.68, 2.485, 11.338], [-0.435, 4.245, 11.584], [-1.742, 1.638, 13.271], [-2.895, 5.19, 13.367], [-0.954, 5.914, 15.068], [1.516, 4.698, 14.914], [0.221, 2.171, 14.96], [-2.215, 3.374, 15.11], [-0.047, 3.937, 16.859], [-1.352, 6.128, 17.538], [-2.612, 3.506, 17.556], [-0.133, 0.785, 17.071], [-1.714, 1.52, 18.816], [-3.531, 5.57, 18.77], [-0.9, 4.268, 20.057], [-4.282, 2.812, 20.052], [-1.714, 1.532, 21.283], [-3.518, 5.589, 21.371], [2.375, 5.766, 22.997], [-1.312, 6.099, 22.561], [-0.101, 3.794, 23.256], [-2.635, 3.507, 22.575]]}}], "notes_on_the_results": {"notes": ["the search could add or remove atoms at the chemical potentials given, as if from a reservoir, and the interface energy includes what that gained; had the two crystals been their only source, with pure elements left over, the same cells would give −3.82 J/m², or less if those elements reacted in turn"]}, "run_times": ["structure search with the learned potential PET-MAD (140 atoms): 1,154 s on 16 vCPUs (AMD EPYC).", "r²SCAN relaxation in our DFT code (140 atoms): 255 s on 16 vCPUs (AMD EPYC).", "r²SCAN single point in our DFT code (140 atoms): 432 s on 16 vCPUs (AMD EPYC)."]}